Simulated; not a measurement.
{"formula": "Rb2AgVS4", "space_group": "Fddd", "property": "an insulator's optical gap, which is its quasiparticle gap less the exciton's binding", "method": {"name": "G₀W₀ with the Bethe–Salpeter equation, starting from the crystal as relaxed in r²SCAN+rVV10", "program": "dft", "as_run": ["Optical gap by G₀W₀ and the Bethe–Salpeter equation, in the DFT code, from r²SCAN's states on its structure from r²SCAN+rVV10. Spin–orbit coupling, phonons and the ions' screening are left out."], "by_quantity": ["optical gap: G₀W₀ and the Bethe–Salpeter equation, for the lowest exciton, which may be dark or indirect; estimated for the indirect exciton, with the direct one at 1.78 eV"], "in_general": "The lowest singlet exciton's binding energy is taken off G₀W₀'s gap from r²SCAN, which copper can make 1 eV too low. Spin–orbit coupling, phonons and the ions' screening are left out. The result missed 45 measured optical gaps above 3 eV by 0.4 eV on average, against HSE06's 0.8. It was 0.3 eV too high in d⁰ and f⁰ oxides under 5 eV, probably partly because our basis is incomplete, and averaged 0.3 too low above 5 eV. The DFT code calculates the quasiparticle levels and solves the equation. Our own scripts extrapolate both in k-points and basis, subtract the binding from the gap, and use the Wannier–Mott formula for an exciton that is too wide.", "caveats": ["No parameter was fitted to measurement, but r²SCAN is G₀W₀'s usual start here because it came nearest to measured gaps in tests, which may have included this crystal."]}, "notes": ["Optical gap by G₀W₀ and the Bethe–Salpeter equation, in the DFT code, from r²SCAN's states on its structure from r²SCAN+rVV10. Spin–orbit coupling, phonons and the ions' screening are left out."], "caution": "Some of these results are doubtful; see the notes after them.", "values": {"optical_gap_by_G₀W₀_and_the_Bethe–Salpeter_equation_in_eV": "1.69 (estimated for the indirect exciton, with the direct one at 1.78 eV)", "energy_of_the_lowest_direct_exciton_by_G₀W₀_and_the_Bethe–Salpeter_equation_in_eV": 1.78, "excess_of_the_least_direct_gap_over_the_band_gap_by_G₀W₀_before_the_exciton_in_eV": 0.09, "binding_energy_of_the_exciton_that_the_optical_gap_counts_in_eV": 1.11, "band_gap_by_G₀W₀_before_the_exciton_in_eV": 2.8, "is_found_to_have_a_dark_or_weak_lowest_exciton_with_no_bright_line_within_0.4_eV_(counted_as_no_if_its_brightness_isn't_calculated)": true}, "structure": {"origin_choice": 2, "cell": {"a": 5.784, "b": 13.261, "c": 22.892}, "sites": [["Rb", "16g", 0.125, 0.125, 0.4439], ["Ag", "8a", 0.125, 0.125, 0.125], ["V", "8b", 0.125, 0.125, 0.625], ["S", "32h", 0.0796, 0.2773, 0.9309]], "relaxed_in": "r²SCAN+rVV10", "starting_structure": "a measured one from the Crystallography Open Database"}, "notes_on_the_results": {"notes": ["Band gap by G₀W₀: 2.80 eV, indirect, from a point near k = (0.51, 0, 0.06) to Γ. The least direct gap is 2.89 eV, at a point near k = (0.49, 0, 0.01). Here k is in the reciprocal axes of the conventional cell.", "On r²SCAN's bands, all moved by one shift, the equation binds the lowest singlet exciton by 1.13 eV below the least direct gap, with an electronic permittivity of 3.95 in the random-phase approximation, after numerical corrections to the 1.12 and 1.12 eV that meshes of 24 and 75 k-points give. On G₀W₀'s own levels, by a run on a coarse mesh, that becomes 1.11 eV.", "The lowest singlet is dark, with an oscillator strength under 0.0001 per nm³. It sets the optical gap all the same, since it can still absorb a little, by itself or with a phonon. Where the first bright line lies isn't settled.", "Optical gap: 1.69 eV, with a numerical error of about 0.08 eV. That is an estimate of the indirect exciton's energy. Only the direct exciton is calculated, which lies at 1.78 eV, and the indirect one is taken to be bound as strongly. A compact exciton gains less from an indirect gap, so the real edge may lie somewhat higher. Light makes an indirect exciton only with a phonon, so absorption begins weakly."], "on_the_method": {"caveats": ["Optical gap: 1.69 eV, with a numerical error of about 0.08 eV. That is an estimate of the indirect exciton's energy."], "uncertainty_of_the_calculation": {"optical gap": "0.08 eV"}}}, "run_times": {"this_calculation": ["G₀W₀@r²SCAN quasiparticle energies with their ground state, 3 runs (16 atoms): from 23 s (3 k-points, 1,071 bands, 100 eV screening cutoff) to 44 s (9 k-points, 1,071 bands, 100 eV screening cutoff) on 4 vCPUs (AMD EPYC), summing to 1.8 min.", "G₀W₀@r²SCAN quasiparticle energies with their ground state, 2 runs (16 atoms): 21 s (15 k-points, 1,071 bands, 100 eV screening cutoff) and 44 s (3 k-points, 2,187 bands, 165 eV screening cutoff) on 16 vCPUs.", "G₀W₀@r²SCAN quasiparticle energies with their ground state (16 atoms, 3 k-points, 4,253 bands, 260 eV screening cutoff): 84 s on 60 vCPUs (AMD EPYC).", "r²SCAN+rVV10 single point with band energies (16 atoms, 20 k-points, bands at 5 k-points): 13 s on 4 vCPUs (AMD EPYC).", "r²SCAN single point, 2 runs (16 atoms): 10 s (20 k-points) and 21 s (120 k-points) on 4 vCPUs (AMD EPYC).", "r²SCAN single point with band energies, 4 runs (16 atoms): from 8 s (120 k-points, bands at 12 k-points) to 35 s (120 k-points, bands at 53 k-points) on 16 vCPUs, summing to 84 s.", "r²SCAN single point with band energies, 2 runs (16 atoms): 16 s (20 k-points, bands at 16 k-points) and 32 s (120 k-points, bands at 1 k-point) on 4 vCPUs (AMD EPYC).", "r²SCAN DFPT permittivity and Born charges with their ground state (16 atoms, 81 k-points, 160-point k-mesh for the field's response in a reduced basis): 7.9 min on 16 vCPUs (Intel Xeon).", "BSE@r²SCAN singlet and triplet excitons with their ground state and RPA screening, 5 runs (16 atoms): from 24 s (15 k-points, 25 valence and 12 conduction bands, 353 empty bands in the screening, 50 eV screening cutoff) to 9.2 min (75 k-points, 25 valence and 12 conduction bands, 353 empty bands in the screening, 50 eV screening cutoff) on 16 vCPUs, summing to 15 min.", "BSE@G₀W₀@r²SCAN singlet exciton with its quasiparticle energies and ground state (16 atoms, 24 k-points, 25 valence and 12 conduction bands, 997 empty bands in the screening, 100 eV screening cutoff): 16 min on 16 vCPUs (AMD EPYC).", "Together these used 13 vCPU-hours."]}}